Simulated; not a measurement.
{"step": "TiCpCl* → Ti(Cp)* + Cl*", "abbreviations": {"Cp": "cyclopentadienyl, C5H5"}, "face": "C54-TiSi₂(131)", "about": "Part of a network of reactions for the thermal atomic layer deposition of TiSi2 on itself. The slab was cut from the crystal at rev-vdW-DF2's lattice (a = 4.805, b = 8.267, c = 8.541 Å), and is 7.5 Å thick, with its lowest 50% of atoms held and Si and Ti outermost. In rev-vdW-DF2 its surface energy is 10% above that of the lowest face that was tried, (111), at chemical potentials midway between those of the film's equilibria with its two neighbouring solids. In rev-vdW-DF2's tests of this slab with Cl, CO and an adatom, a finer k-mesh than the energies' moved an energy of adsorption by up to 0.01 eV (0.8%), a wider cell (where the site was the same) by 0.008 eV (0.5%), and more held layers by 0.01 eV (0.7%), where the percentages are of those energies' mean size. By rev-vdW-DF2's static energies this ending would take up more Si even at the film's Si-poor limit, so a lone fragment here binds to a face that would probably be partly covered. The film is taken to be this form of the crystal, though it may grow in another, or be amorphous.", "method": "Plane-wave PAW DFT in our DFT code. rev-vdW-DF2 made the structures and vibrations, from starts that learned potentials proposed, and r²SCAN+rVV10, optB88-vdW and RPBE are single points on those structures. optB88-vdW is close kin to rev-vdW-DF2, so their agreement shows little, and RPBE has no dispersion, so it binds large fragments too weakly. A star marks what is adsorbed. Each fragment is alone in its cell on a clean face, where a film that grows is crowded and rough. Energies are electronic, with no zero-point energy unless they say so. The slab is Ti24Si48, with its lowest 36 atoms held, in a cell of 1.11 nm² by 25 Å, with a dipole correction. Its k-mesh is 2×2 shifted for structures and 3×3 shifted for energies, which are extrapolated from a Gaussian smearing of 0.2 eV. Each energy had a search for lower electronic states. rev-vdW-DF2's also tested for a magnet, and the other methods have spin only where it found one. Wavenumbers are with the slab held still, so by the reduced mass the stretch of a bond to one of its atoms is too low, by up to about half where that atom is much the lighter. Reactants and products are each at their lowest found, and apart, from runs that aren't among those timed here. Atoms count as bonded within 1.22 times the sum of their covalent radii plus 0.1 Å, and hollows of different stacking aren't told apart.", "search": "The learned potential PET-MAD began 18 scans and 40 guesses with the bonds half made, and refined the lowest, which it also tried at 24 other places. Another learned potential climbed from 32 copies of the lowest tops. DFT tried 4 of the lowest paths, and a lower one may exist. Moves between sites and conformers are taken to be faster than the step. One calculator jumped between all these structures, which is the likely cause of any warning on its trajectory's energy.", "known_errors": ["Against 15 barriers of small molecules on Ru, Rh, Ir and NiAl, derived from measurements (three are those of functionals that match molecular beams, one of them RPBE), the mean absolute error was 0.41 eV (46% of the mean size) in rev-vdW-DF2, 0.50 (55%) in r²SCAN+rVV10, 0.35 (39%) in optB88-vdW and 0.16 (18%) in RPBE. On average rev-vdW-DF2 put the 7 from the gas 0.56 eV (77%) too low, the 5 splittings on the surface 0.29 eV (31%) too low and the 3 recombinations 0.28 eV (22%) too high. In rev-vdW-DF2, 29 differences between them of over 0.2 eV (0.87 on average) were 58% off, and 86% had the right sign. So rev-vdW-DF2 missed our pass mark (0.2 eV and 25%, with differences under 50% off and 85% right in sign). RPBE met it. Trends between faces are barely tested. No measured case had a halogen, a precursor or a large ligand, or was on Mo or a silicide.", "In all 26 whole reactions that were checked against tabulated enthalpies (of metal halides, carbonyls and RuO₄), all four methods put the way from the gaseous precursor to the film too far uphill, by a mean 1.6 to 1.9 eV a molecule (47% to 57% of the mean size). Their spread doesn't show this error, and how it's shared among the steps is unknown.", "A random 162 steps were searched again on PET-MAD alone, about three times as hard and from another seed. In rev-vdW-DF2 its top was over 0.1 eV lower (about 14% of a typical barrier) in 24, and that much higher in 11. Only 10 of the lower ones were converged saddles that lead to the products, and those were at most 0.5 eV lower.", "As a test of the program alone, VASP made r²SCAN+rVV10 single points on the same structures for 1099 steps of smaller fragments without spin. Its barriers differed from our DFT code's by a mean 0.004 eV (0.6% of their mean size), and by at most 0.03."], "outcome": "The top is a saddle that was converged on DFT's forces, with a negative curvature along its mode. DFT relaxations from its two sides gave the structures before and after it. Those could stop at 0.05 eV/Å, so either may be a shelf and no true minimum.", "top_above_the_reactants_eV": {"rev-vdW-DF2": 1.14, "r²SCAN+rVV10": 1.14, "optB88-vdW": 1.1, "RPBE": 0.99, "range": "0.15 eV, 14% of their mean size (0.04 eV without RPBE)"}, "reaction_energy_eV": {"rev-vdW-DF2": 0.8, "r²SCAN+rVV10": 0.77, "optB88-vdW": 0.76, "RPBE": 0.64, "range": "0.16 eV, 22% of their mean size (0.04 eV without RPBE)", "signs": "agree"}, "rates": {"about": "By transition-state theory, at kT/h over the highest in free energy of the top and the two sides, with no tunnelling, diffusion or count of equivalent paths. Where two fragments meet, a constant is per site, and is to be multiplied by both coverages. The adsorbate's atoms vibrate harmonically on a rigid slab, with imaginary modes and those under 50 cm⁻¹ raised to that, which understates the entropy of what is loosely bound.", "°C": [200, 300, 400], "forward": {"rev-vdW-DF2_zero_point_change_to_the_top_eV": 0.01, "rev-vdW-DF2_prefactor_over_the_top_at_300_°C_per_s": "1.1e+13", "log10_rate_constant_per_s": {"rev-vdW-DF2": [0.8, 3.0, 4.5], "r²SCAN+rVV10": [0.9, 3.0, 4.5], "optB88-vdW": [1.2, 3.3, 4.8], "RPBE": [2.4, 4.3, 5.6], "range": [1.6, 1.3, 1.1], "range_without_RPBE": [0.4, 0.3, 0.3]}}, "backward": {"rev-vdW-DF2_zero_point_change_to_the_top_eV": 0.02, "rev-vdW-DF2_prefactor_over_the_top_at_300_°C_per_s": "2.8e+12", "log10_rate_constant_per_s": {"rev-vdW-DF2": [8.6, 9.3, 9.8], "r²SCAN+rVV10": [8.3, 9.1, 9.6], "optB88-vdW": [8.6, 9.3, 9.8], "RPBE": [8.5, 9.2, 9.7], "range": [0.3, 0.2, 0.2], "range_without_RPBE": [0.3, 0.2, 0.2]}}}, "in_rev-vdW-DF2": {"apart": {"TiCpCl*": "Ti to 3 Si and 2 Ti; C to 1 Ti; H to 1 Ti; Cl to 1 Ti", "Ti(Cp)*": "Ti to 3 Si and 2 Ti; C to 1 Ti", "Cl*": "Cl to 1 Ti"}, "along_the_path": {"before": {"eV_against_the_top_on_the_structures_mesh": 0.0, "parting_Ti1–Cl12_Å": 2.71, "bonded": "Ti to 3 Si and 1 Ti; Cl to 1 Ti"}, "top": {"eV_against_the_top_on_the_structures_mesh": 0.0, "parting_Ti1–Cl12_Å": 2.95, "bonded": "Ti to 3 Si and 1 Ti; Cl to 1 Ti"}, "after": {"eV_against_the_top_on_the_structures_mesh": -0.28, "parting_Ti1–Cl12_Å": 4.34, "bonded": "Ti to 3 Si and 1 Ti; Cl to 1 Ti"}}, "at_the_top": {"bonds_to_the_slab_Å": {"Ti1–Si(s)": [2.46, 2.57, 2.65], "Ti1–Ti(s)": [3.28], "Cl12–Ti(s)": [2.36]}, "own_bonds_Å": {"Ti1–C2": 2.38, "Ti1–C4": 2.37, "C2–C4": 1.43, "Ti1–C6": 2.36, "C4–C6": 1.42, "Ti1–C8": 2.35, "C6–C8": 1.42, "Ti1–C10": 2.37, "C2–C10": 1.43, "C8–C10": 1.42, "Ti1–Cl12": 2.95}, "bader_charge_e": 0.24, "bader_charges_e": {"Ti1": 1.33, "C2": -0.15, "C4": -0.14, "C6": -0.14, "C8": -0.14, "C10": -0.14, "Cl12": -0.67}, "work_function_eV": {"clean": 4.38, "with_it": 4.19}, "d_band_centre_of_the_bonded_atoms_when_clean_eV": 1.09, "largest_move_of_a_slab_atom_Å": 0.29, "wavenumbers_cm-1": "53i 51 55 75 76 125 152 187 256 293 318 370 587 589 777 795 808 822 827 877 885 998 1008 1051 1055 1116 1249 1352 1356 1416 1426 3122 3132 3141 3146 3155", "structure_Å": "Ti1 0.00 0.00 1.49; C2 -0.20 1.96 2.83; H3 -0.40 2.96 2.45; C4 -1.18 1.03 3.28; H5 -2.25 1.16 3.24; C6 -0.49 -0.10 3.80; H7 -0.96 -1.01 4.18; C8 0.90 0.13 3.66; H9 1.69 -0.57 3.93; C10 1.09 1.40 3.07; H11 2.04 1.89 2.86; Cl12 0.52 -2.80 2.26; Ti(s) -2.49 -0.27 -0.62; Si(s) -0.06 -1.45 -0.72; Si(s) 1.92 0.44 0.01; Si(s) -1.10 1.72 -0.07; Ti(s) 0.57 -3.74 0.10"}}, "run_times": ["a search for a fragment's poses with the learned potential PET-MAD (84 atoms): 700 s on 16 vCPUs (AMD EPYC).", "a search for a step's saddles with the learned potential PET-MAD (84 atoms): 1,427 s on 16 vCPUs (AMD EPYC).", "rev-vdW-DF2 search for a saddle and its ends in our DFT code, with the learned potential PET-MAD choosing the steps, 2 runs (84 atoms): 579 to 2,952 s each on 16 vCPUs (AMD EPYC, Intel Xeon).", "rev-vdW-DF2 relaxation of a slab in our DFT code (72 atoms): 31 s on 16 vCPUs (AMD EPYC).", "rev-vdW-DF2 single point on a slab in our DFT code, with a search for lower electronic states, 3 runs (72 to 84 atoms): 14 to 446 s each on 16 vCPUs (AMD EPYC, Intel Xeon).", "r²SCAN+rVV10 single point on a slab in our DFT code, with a search for lower electronic states, 2 runs (72 to 84 atoms): 104 to 140 s each on 16 vCPUs (AMD EPYC).", "optB88-vdW single point on a slab in our DFT code, with a search for lower electronic states, 2 runs (72 to 84 atoms): 31 to 40 s each on 16 vCPUs (AMD EPYC).", "RPBE single point on a slab in our DFT code, with a search for lower electronic states, 2 runs (72 to 84 atoms): 40 to 47 s each on 16 vCPUs (AMD EPYC, Intel Xeon).", "searches for saddles and their ends with a learned potential, and not DFT (84 atoms): 21 s on one shared H100.", "rev-vdW-DF2 force constants of an adsorbate by finite differences in our DFT code, 2 runs (84 atoms): 468 to 511 s each on 16 vCPUs (AMD EPYC, Intel Xeon)."]}